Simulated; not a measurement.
{"formula": "Ag2CdGeS4", "space_group": "Pna2_1", "property": "band gap's change with temperature", "method": {"name": "the non-adiabatic theory of Allen, Heine and Cardona, with r²SCAN's electrons and harmonic phonons from displaced atoms in a supercell, and a learned potential's thermal expansion", "program": "VASP 6.6.1, with our DFT code for the Born charges, the electronic permittivity and the expansion's effect on the gap; UPET 0.3.1 for the learned potentials; phonopy 4.13.0 to test the phonons; and our own scripts for the force constants, the longest polar waves, Fröhlich's estimate and the expansion", "known_error": "In our tests on tetrahedral group IV, III–V and II–VI semiconductors, 12 slopes near 300 K were typically 12% off measurement, mostly too gentle, and 15 zero-point shifts 40% off (most against the values in Miglio et al., arXiv:2011.12765), mostly too large in size, but other crystals may err far more: in LiH the method missed nearly all of the gap's measured fall from 0 to 300 K."}, "notes": ["Each shift, and each change of the cell, is from the static crystal, whose atoms are at rest. A band edge's shift is positive upward in energy. The edges' wave vectors are the ground state's, and a real or warm crystal may order its valleys otherwise. Excitons, spin–orbit coupling and the phonons' anharmonicity are left out.", "The thermal expansion is by the quasi-harmonic approximation to first order, in the learned potential PET-OMAD, on a structure that the potential relaxed and DFT didn't. Its strains are put on the cell that is given, and DFT gives their effect on the gap.", "Such potentials' expansions are typically 10 to 20% off measurement, and sometimes far more, and they often err on which axis expands more.", "The phonons were calculated in one supercell, of 64 atoms and with one wave vector for its electrons, and interpolated to a mesh of 6×10×12, with a correction for longer polar waves.", "A broadening of the levels by 20 meV leaves the polar phonons' part of the slope unsure by about 20%, and usually too steep.", "The interpolation has the atoms' dipoles but not their quadrupoles, which overstates the piezoelectric coupling to sound, and can steepen the gap's fall by a few hundredths of a meV/K.", "The real gap of some compounds of Ag widens with warming. If this is such a crystal, even the slope's sign may be wrong. After our tests, and with our DFT code, this method gave PbTe +0.03 meV/K in all and −0.08 at a fixed lattice, against a measured +0.3 to +0.5 (quoted in arXiv:1809.02643).", "Fröhlich's binding, αħω, is what the field of the polar phonons alone would give a carrier at its band edge, and is only for comparison. Its mass is the square of the mean of √m over directions and over the edge's bands, a polar phonon's energy from the edge.", "The gap at 300 K is the ground state's gap plus the shift, so it has that gap's error.", "The remaining notes are on the crystal's structure and ground state.", "r²SCAN puts Cu's and Ag's filled d levels too high, so such a compound's gap is typically 0.6 to 1.1 eV too narrow, and can close."], "caution": "Some of these results are doubtful; see the notes after them.", "values": {"slope_at_300_K_meV_per_K": -0.28, "zero_point_shift_meV": -99, "shift_at_300_K_meV": -141, "change_from_0_to_300_K_meV": -42, "band_gap_at_300_K_in_r²SCAN_eV": 1.18, "by_vibrations_at_a_fixed_lattice": {"slope_at_300_K_meV_per_K": -0.23, "zero_point_shift_meV": -85, "shift_at_300_K_meV": -120}, "by_thermal_expansion": {"slope_at_300_K_meV_per_K": -0.05, "zero_point_shift_meV": -14, "shift_at_300_K_meV": -21}, "valence_edge_at_a_fixed_lattice": {"at": "Γ", "slope_at_300_K_meV_per_K": 0.09, "zero_point_shift_meV": 46, "shift_at_300_K_meV": 57}, "conduction_edge_at_a_fixed_lattice": {"at": "Γ", "slope_at_300_K_meV_per_K": -0.13, "zero_point_shift_meV": -39, "shift_at_300_K_meV": -63}, "frohlich_coupling": {"hole": 1.2, "electron": 0.46}, "frohlich_binding_meV": {"hole": 37, "electron": 14}, "frohlich_mass_m_e": {"hole": 1.2, "electron": 0.17}, "mean_electronic_permittivity": 6.3, "mean_static_permittivity": 9.3, "mean_polar_phonon_meV": 30, "mean_phonon_meV": 22, "rms_displacement_along_one_axis_pm": {"S": {"0 K": 5.5, "300 K": 13.2}, "Ge": {"0 K": 4.3, "300 K": 10.9}, "Ag": {"0 K": 5.8, "300 K": 19.1}, "Cd": {"0 K": 4.9, "300 K": 14.8}}, "volume_change_in_a_learned_potential_percent": {"0 K": 0.51, "300 K": 0.73}, "axes_change_at_300_K_in_a_learned_potential_percent": {"a": 0.03, "b": 0.47, "c": 0.23}}, "measured": ["Measured: band gap 2.32 eV (orthorhombic, Pna2_1).", "Measured: band gap 2.32 eV (UV/vis/NIR diffuse reflectance)."], "structure": {"cell": {"a": 13.821, "b": 8.041, "c": 6.639}, "sites": [["Ag", "4a", 0.0758, 0.2413, 0], ["Ag", "4a", 0.1604, 0.9995, 0.482], ["Cd", "4a", 0.1583, 0.4877, 0.4908], ["Ge", "4a", 0.0902, 0.7424, 0.9971], ["S", "4a", 0.0606, 0.2417, 0.615], ["S", "4a", 0.092, 0.7455, 0.6621], ["S", "4a", 0.164, 0.5132, 0.1074], ["S", "4a", 0.1648, 0.973, 0.1041]], "relaxed_in": "r²SCAN", "starting_structure": "a calculated one from the Materials Project"}, "ground_state": {"method": "r²SCAN", "program": "our DFT code", "energy_above_hull_meV_per_atom": 0, "band_gap_eV": 1.32, "magnetic_order": "none"}, "notes_on_the_results": {"notes": ["A second learned potential, PET-MAD, gives its own expansion, likewise of a structure that it relaxed, which moves the gap by −13 meV at 0 K and −21 meV at 300 K, with a slope of −0.052 meV/K.", "Halving that mesh moves the shifts at 0 and 300 K by 13 and 3 meV, and the slope by 0.05 meV/K.", "Ag moves so far that anharmonicity, which is left out, probably matters at 300 K.", "In VASP's runs for the vibrations, the gap between the wave vectors of the ground state's edges is 1.29 eV before any shift."]}, "run_times": {"this_property": ["Our DFT code, r²SCAN single point, 8 runs (32 atoms): from 16 s to 28 s (both of those: 60 k-points) on 16 vCPUs (AMD EPYC), summing to 3.1 min.", "Our DFT code, r²SCAN DFPT permittivity and Born charges with their ground state (32 atoms, 36 k-points, further k-points of its own for the field's response): 3.4 min on 16 vCPUs (AMD EPYC).", "The learned potential PET-OMAD, relaxation, and quasi-harmonic phonons in supercells (32-atom unit cell): 4.8 min on 16 vCPUs (AMD EPYC).", "Our DFT code, r²SCAN single point with band energies, 7 runs (32 atoms, 18 k-points, bands at 33 k-points): 22 to 42 s each on 16 vCPUs (AMD EPYC), summing to 3.8 min.", "The learned potential PET-MAD, relaxation, and quasi-harmonic phonons in supercells (32-atom unit cell): 4.6 min on 16 vCPUs (AMD EPYC)."]}}